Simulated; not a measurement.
{"formula": "MgTi2Pt3", "space_group": "P4/mmm", "property": "orbital make-up of the electronic states", "method": {"name": "r²SCAN, with Löwdin's projections of the states", "program": "our DFT code", "known_error": "In our tests on 61 crystals, our DFT code and VASP agreed within 0.05 eV on a centre and 1 point on a share nine times in ten, but another choice of orbitals often changes a share by 10 to 60% of itself, and typically moves a centre by 0.1 eV, or by 0.3 for an early metal's d and 0.7 for a metal's p."}, "notes": ["Our DFT code projects the states on free atoms' orbitals, made orthogonal by Löwdin's method, and our own script averages over energy, so counts and shares are approximate.", "A shell's centre is the mean energy of the middle 80% of its filled states, over all its element's atoms, and its marks are the means around their 10% and 90% points. Its count includes its share of the bonds, so a formally empty shell has one too.", "Energies are from the Fermi level, and states are counted down to −12 eV, or −17 for Ti 3d. A shell may have gaps between its marks, so its centre is a mean and needn't be a level. Weight in a distant band can pull a mark far out, and the centre too.", "Densities of states are of both spins, and are converged to about 5%, except beside narrow peaks and in dips. Those at the Fermi level are averaged over about 0.1 eV, so beside a steep edge they take in its tail.", "The rest of the states lies in shells that aren't named, such as most elements' outer s, or in no orbital, as between the atoms. Most metals' empty p shells aren't projected on, so their neighbours' counts and shares take in part of that weight.", "These states are calculated without spin–orbit coupling, which would split Pt 5d.", "The remaining notes are on the crystal's structure and ground state.", "r²SCAN can give a metal moments that are too large, or that the real one lacks, and can choose the wrong order."], "values": {"filled_shells": {"Ti 3d": {"electrons_per_atom": 2.8, "centre_eV": -2.27, "lower_mark_eV": -5.4, "upper_mark_eV": -0.3}, "Pt 5d": {"electrons_per_atom": 9.0, "centre_eV": -4.0, "lower_mark_eV": -5.6, "upper_mark_eV": -2.2}}, "states_at_the_fermi_level_per_eV_per_atom": 0.44, "mean_states_per_eV_per_atom_in_ranges_from_the_fermi_level": {"−1.5 to 0 eV": 0.58, "−0.3 to 0 eV": 0.46, "0 to 0.3 eV": 0.45, "0 to 1.5 eV": 0.81}, "shares_at_the_fermi_level_percent": {"Ti 3d": 61, "Pt 5d": 21, "the rest": 18}, "states_at_the_fermi_level_per_eV_per_atom_of_its_element": {"Ti 3d": 0.81, "Pt 5d": 0.18}}, "structure": {"cell": {"a": 2.86, "c": 11.32}, "sites": [["Mg", "1a", 0, 0, 0], ["Ti", "2g", 0, 0, 0.3305], ["Pt", "1d", 0.5, 0.5, 0.5], ["Pt", "2h", 0.5, 0.5, 0.1685]], "relaxed_in": "r²SCAN", "starting_structure": "a calculated one from the Alexandria database"}, "ground_state": {"method": "r²SCAN", "program": "our DFT code", "energy_above_hull_meV_per_atom": 10, "magnetic_order": "antiferromagnetic"}, "notes_on_the_results": {"notes": ["Within 1.5 eV of the Fermi level the density of states, per eV and atom and averaged over about 0.1 eV, is highest (1.21) at +1.30 eV. Within 1.5 eV of the Fermi level it is lowest (0.41) at the lower end of that range."]}, "run_times": {"this_property": ["Our DFT code, r²SCAN single point with density of states (6 atoms, 576 k-points, 3,174-point k-mesh for the density of states, spin-polarised): 53 s on 16 vCPUs (AMD EPYC)."]}}